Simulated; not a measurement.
{"film": "Rh", "face": "Rh(100)", "precursor": "RhCp(CO)2", "co_reactants": ["CH3OH"], "abbreviations": {"CpH": "cyclopentadiene, C5H6", "Cp": "cyclopentadienyl, C5H5"}, "about": "A calculated cycle of thermal atomic layer deposition (ALD), in growth on one face of the film itself, so it says nothing of nucleation on another material. Its values are calculated, and use a measurement only where they say so. The precursor and the process may never have been tried, and volatility wasn't calculated. * marks an adsorbed species, (g) a gas and (s) a solid. Formulas show which atoms are joined, and no multiple bonds.", "caveat": "In rev-vdW-DF2's tests of this slab with Cl, CO and an adatom, a finer k-mesh than the energies' moved an energy of adsorption by up to 0.01 eV (0.6%), a wider cell (where the site was the same) by 0.007 eV (0.4%), and more held layers by 0.02 eV (1.1%), where the percentages are of those energies' mean size.", "series": ["Thermal ALD on Rh(100) with CH3OH, in which the metal's precursor changes", "Thermal ALD on Rh(100) from RhCp(CO)2, in which the co-reactant changes", "Thermal ALD from RhCp(CO)2 and CH3OH, in which the film or its face changes"], "conditions": "RhCp(CO)2 at 10 Pa for 2 s, then CH3OH at 100 Pa for 10 s, each followed by 5 s in vacuum.", "method": {"slab": "The slab was cut from the crystal at rev-vdW-DF2's lattice (a = 3.811 Å), and is 7.6 Å thick, with its lowest 60% of atoms held. In rev-vdW-DF2 its surface energy is 14% above that of the lowest face that was tried, (111).", "dft": "Plane-wave PAW DFT in our DFT code. Each adsorbed fragment and each step was calculated alone on a slab about 11 to 14 Å wide. Learned potentials proposed poses and paths, and rev-vdW-DF2 gave the structures and the adsorbates' harmonic vibrations. r²SCAN+rVV10, optB88-vdW and RPBE are single points on those. optB88-vdW is close kin to rev-vdW-DF2, so their agreement shows little. RPBE has no dispersion, and can leave a molecule unbound on those structures, which acts as a false barrier to its landing, so its kinetics means little for bulky precursors.", "network": "The steps were listed by rule: the loss of each ligand, the scissions of small fragments, chosen transfers of H and of ligands, and the ways to volatile products. A step outside that list may be faster. A metal complex or silane that any of our cycles doses is taken only in the pose in which it lands, even where a step makes it on the face. Some have a form that is lower by 0.2 to about 2 eV, so such a step can be far too slow. A larger ligand breaks down only by the one or two routes that a rough search with the learned potential PET-MAD found easiest, and takes H in one order. That choice matters: for one Ru precursor, adding other cycles' carbon fragments cut the growth 7 to 600 times, and the precursor's own deposition thousands of times.", "rates": "Harmonic transition-state theory, on the adsorbates' own modes less a saddle's lowest, with those under 50 cm⁻¹ raised to that, and ideal gases with their full entropy. There's no tunnelling, and equivalent paths count once. Diffusion and a molecule's landing in its adsorbed state are assumed to have no barrier. An atom joins or leaves a solid, with no barrier, as a bare adatom. On a flat face a lone one usually lies well above the solid, so the last ligand may leave more easily at a real step or island. A metal atom can also do so with one of the face's O, as at a kink, and in a further run with one halogen. Either can give etching, which may or may not be real. Where DFT's layers of a compound film's own elements, or of Al or Zn, gather into islands, atoms also pass straight between those and the solids, which can speed etching as well as growth, though a step's values are a lone adatom's. Other atoms first have to leave theirs.", "simulation": "Our own mean-field rate equations, with 15 sites a nm² and nothing fitted to measurements, ran from the clean face for up to 100 cycles. Residues can go on building up for thousands, so even a growth that isn't marked as still changing may later fall, or stop. By-products never return, one with a metal, Si or B but no C or H leaves no faster than its vapour pressure in that functional allows (where it isn't also a reactant, and the calculated solids and 100 Pa of O2 can make it up; RPBE's is often many powers of ten above the others', and can give false etching), and the face keeps its structure. In a cycle, residues stay on top and block the face, and a solid that their chemical potentials favour is only noted. The precursor was also run by itself, on the steps that all its cycles on this face share, and once more with its metal's carbides, nitrides, oxides and phosphides free to grow and one atomic layer of the film within reach. Any carbon of its own can also become graphite, with no barrier, in a third such run, and in no other. In those three its own O, and its N except on a nitride, are crowded as its other fragments are. No other solid has a surface of its own, so the model can miss the growth of an oxide that ends a real window. The cycles ended sooner only where they repeated exactly, or were very slow to integrate. Any others are marked as still changing if their deposit varied by over 5% plus 0.005 atoms a nm² in the last 30, unless they swing. A swing's mean can depend on the time steps. Bare foreign adatoms that are under 1e-20 a site name no solid, unless the face also holds islands of them, or bare carbon chains.", "crowding": "A fragment's binding weakens as in DFT's layers of it, or of one with the same two or more atoms other than H, and steeply beyond the densest, which a small cell can make too sharp for a large ligand. Any other, and NH3, is raised by the layer's spreading pressure times its van der Waals footprint, and if it's volatile by at most its binding. Any attraction in DFT's layers is left out, unless single atoms gather into islands. A gas with a calculated vapour pressure counts as volatile above 1e-4 Pa, a sharp switch that can itself start or stop the growth. Only this cycle's own layers lend their curves, so another cycle on this face may crowd the same fragment differently. A molecule that may lie on top of the layer takes almost no room, so one that evaporates slowly can pile up past a layer. A metal complex's saddle is raised as its reactants are, and any other by the mean of its two sides. There are no hydrogen bonds between unlike species, so NH3 and H2O are hindered too much. In 5678 of our rev-vdW-DF2 calculations of a fragment or a saddle in a layer of another, made after this rule was chosen, the mean rise was 0.52 eV, and 0.80 eV by this rule, whose mean error was 0.50 eV (77% of the rises' mean size). 40% of those layers were of O, CO, Cl or F, and 75% on pure metals. A full layer can jam, since a step's products need their whole size in it, which can give a false lack of growth. Growth can be very sensitive to those sizes: making one residue 7% smaller cut one cycle's a hundredfold, and giving fragments that differ only in H their own sizes, in place of one, moved some onsets by over 200 K, in several functionals alike. The model also assumes that H crowds only H, that bare metal atoms crowd only each other, that a co-reactant's own O, N, halogen, Si, B, Al or Zn species crowd only each other (but for O beside a halide or oxide precursor), and that all the rest crowd each other. In DFT's layers those groups do crowd each other. The assumption stands in for a real layer's defects and for reactions on top of it, so the groups' amounts can add up to more than a real face holds. One further run has a single group. Where a layer was calculated in two cells, and its lone fragment binds more strongly in the wider one than in the narrower, that gain is left out, as is any smaller repulsion."}, "checks_against_measurements": ["This model missed our pass mark against published processes (70% of each outcome right, and temperatures within 50 K, better than guessing their median and 75% in order). So did an earlier version, whose cases guided its changes. It ran at its own doses, on flat faces, and is fitted to no case, but wasn't built blind to any. Growth counted, self-limited or not, at any temperature that the paper tried, unless one foreign solid stayed favoured. The figures are rev-vdW-DF2's. Its new cases are too few for a pass. Of 6 processes that grew the metal, it grew it in 3, but all of those are just old cases with one more dose. In 6 that grew an oxide or a nitride, it grew no metal, but nothing else either. For 7 precursors, its temperatures of decomposition were a mean 219 K from the published ones (42% of the absolute temperature; +162 K with its sign), or 120 K (23%; +40 K) if their carbon can become graphite, against 85 K for guessing their median. Many of the published ones are only upper bounds, and one is disputed. On the old cases, which are no test of the changes, it grew the metal in 19 of the 24 that did (RPBE in 4, and rev-vdW-DF2 in 2 if every adsorbate crowds every other), and wrongly in 3 of the 11 that didn't. It was off by 78 K (16%; +58 K) in 18 lowest reported temperatures of growth, against 47 K for guessing, and by 267 K (50%; +255 K) in 8 of decomposition, or 126 K (24%; +37 K) with graphite, against 86 K. Temperatures outside 50 to 650 °C count as those ends, and without graphite 9 of the 15 precursors didn't decompose below 650 °C. Most of the processes that grew the metal burn the ligands of Ru, Rh or Ir, and none confirms the model's growth from a chloride, or of a silicide or an aluminide.", "The model also missed our pass mark on published processes for Co, Cu, Ni, Pt, W and four nitrides, with no silicide or aluminide among them. They were listed beforehand, but the model was then changed after runs on closely related cycles, and a few weren't calculated. In rev-vdW-DF2 it grew the metal in 13 of 15 that did (7 if every adsorbate crowds every other, and 4 in RPBE), though two of those were only a Cu precursor's own decomposition. The count stayed at 13 until more of nitrogen's steps were added, which made it 14, but that came after these results had been seen, so the gain is no test. It grew the metal in just 2 of 12 more that had been set aside as poorer tests. It grew a conducting nitride in 2 of 10 that did, and only from 450 °C. Of 28 that gave an oxide, another nitride or nothing, it wrongly grew the conductor in 11 (4 with that crowding), and nothing in 14. With O₂ or O₃ as the only co-reactant, all 12 processes of Co, Cu, Ni and W really gave oxides, but it gave the metal in 7. It was off by a mean 122 K (23% of the absolute temperature; +89 K with its sign) in 11 lowest reported temperatures of growth, most of all on the nitrides, against 79 K for guessing their median. In 11 temperatures of decomposition, many only bounds and none on Cu or Ni, it was off by 264 K (51%; +264 K), or 135 K (26%; +84 K) with graphite, against 66 K. Those figures count as 650 °C the 2 that didn't grow below that, and the 7 that didn't decompose (1 with graphite).", "Against the tabulated enthalpies of 26 whole reactions of 12 precursors (halides, carbonyls and RuO₄), for each molecule of precursor, the mean absolute error was 1.57 eV (47% of the mean size) in rev-vdW-DF2, 1.59 (47%) in r²SCAN+rVV10, 1.94 (57%) in optB88-vdW and 1.76 (52%) in RPBE. Every one was too far uphill in every method, so the methods' spread doesn't show this error. VASP repeated three of them in all but RPBE, and was a further 0.05 to 0.36 eV uphill (2% to 13% of the error). In rev-vdW-DF2, 93 differences between them of over 0.3 eV (5.1 on average) were 15% off, and 95% had the right sign. So rev-vdW-DF2 missed our pass mark (0.5 eV and 15%). For 3 that burn two precursors' ligands, the mean absolute error was 5.53 eV (8.9% of the mean size) in rev-vdW-DF2, 4.46 (7.1%) in r²SCAN+rVV10, 5.67 (9.1%) in optB88-vdW and 4.88 (7.8%) in RPBE. So rev-vdW-DF2 missed our pass mark (the same).", "Against 15 barriers of small molecules on Ru, Rh, Ir and NiAl, derived from measurements (three are those of functionals that match molecular beams, one of them RPBE), the mean absolute error was 0.41 eV (46% of the mean size) in rev-vdW-DF2, 0.50 (55%) in r²SCAN+rVV10, 0.35 (39%) in optB88-vdW and 0.16 (18%) in RPBE. On average rev-vdW-DF2 put the 7 from the gas 0.56 eV (77%) too low, the 5 splittings on the surface 0.29 eV (31%) too low and the 3 recombinations 0.28 eV (22%) too high. In rev-vdW-DF2, 29 differences between them of over 0.2 eV (0.87 on average) were 58% off, and 86% had the right sign. So rev-vdW-DF2 missed our pass mark (0.2 eV and 25%, with differences under 50% off and 85% right in sign). RPBE met it. Trends between faces are barely tested. No measured case had a halogen, a precursor or a large ligand, or was on Mo or a silicide.", "Against 9 binding energies of H, O and small molecules on Ru, Rh and Ir, derived from measurements, the mean absolute error was 0.33 eV (29% of the mean size) in rev-vdW-DF2, 0.49 (43%) in r²SCAN+rVV10, 0.33 (29%) in optB88-vdW and 0.29 (25%) in RPBE. In rev-vdW-DF2, all of them were too strong. RPBE's error is mostly that of NH₃ and two alkanes, which it binds too weakly or not at all. In rev-vdW-DF2, 7 differences between them of over 0.2 eV (0.61 on average) were 25% off, and 100% had the right sign. So rev-vdW-DF2 missed our pass mark (0.2 eV and 25%, with differences under 50% off and 85% right in sign). Trends between faces are barely tested. No measured case had a halogen, a precursor or a large ligand, or was on Mo or a compound."], "this_network": {"fragments": 80, "steps": {"with a saddle": 111, "with no saddle on their lowest proposed path": 1, "with an estimated top": 1}, "layers": 12}, "how_steps_are_given": "Each functional's list is the reaction energy and the barrier (electronic, in eV), and log10 of the rate constant per second at 200, 300 and 400 °C. All are for the bare face, and count from reactants that lie apart, so crowding changes them. A rate is the constant times each reactant's coverage, and a landing's is for one site at its dose's pressure. The bonds and the prefactor are rev-vdW-DF2's, and the prefactor goes with the electronic barrier at 300 °C. The lists of fastest steps rank only scissions, chosen transfers and desorption, and not additions or most other reverse steps, which may be faster.", "cycle": {"simulation": "rev-vdW-DF2's at 400 °C", "outcome": "no growth of Rh, with solid C favoured", "route": "A closed route for one unit of film, which doesn't run at any useful rate. It's pieced together from the commonest steps in any of that simulation's cycles, with a preference for taking up a co-reactant and for ordinary by-products.", "net": {"reaction": "RhCp(CO)2(g) + 1/2 CH3OH(g) → Rh(s) + CpH(g) + 1/2 HCHO(g) + 2 CO(g)", "electronic energy, and free energy at 200, 300 and 400 °C with each gas at 1 bar, in eV": {"rev-vdW-DF2": [1.93, 0.4, 0.12, -0.15], "r²SCAN+rVV10": [2.13, 0.6, 0.32, 0.05], "optB88-vdW": [1.82, 0.3, 0.02, -0.26], "RPBE": [1.89, 0.36, 0.08, -0.19]}, "agreement": "The functionals agree on the sign at 300 °C, where they differ by up to 0.30 eV, or 222% of its mean size.", "by_other_methods": {"about": "Enthalpy at 298 K, partly from measurement. The gases and the solid's free atoms are in each method, in Gaussians, with rev-vdW-DF2's vibrations. The atoms condense by their elements' measured enthalpies of sublimation (CRC Handbook, 2000), and a compound forms from its elements in rev-vdW-DF2. It has no spin–orbit coupling, whose lowering of a heavy atom would put deposition further downhill. No rate or simulation uses it. Against the tabulated enthalpies of 12 reductions of gaseous halides and oxides by H₂, the mean absolute error was 0.46 eV (20% of the mean size) in ωB97M-V, 0.55 (23%) in ωB97M(2) and 0.35 (15%) in CCSD(T). So ωB97M-V missed our pass mark (0.5 eV and 15%). On the 26 reactions by which the slabs' methods were checked, the mean absolute error was 0.72 eV (21% of the mean size) in ωB97M-V, 0.85 (25%) in ωB97M(2) and 0.32 (9.4%) in CCSD(T). On the 3 that burn ligands, the mean absolute error was 1.68 eV (2.7% of the mean size) in ωB97M-V, 1.68 (2.7%) in ωB97M(2) and 0.32 (2.1%) in CCSD(T) (on the 1 that gave a value). No scored case had Rh or Ir.", "enthalpy_at_25_°C_eV": {"CCSD(T)": 1.21, "ωB97M-V": 0.76, "ωB97M(2)": 1.52}}}, "doses": [{"dose": "RhCp(CO)2", "sum": "RhCp(CO)2(g) + 1/2 CCHCHC* → Rh(s) + CpH(g) + 2 CO(g) + 2 C*", "steps": [{"step": "RhCp(CO)2(g) → RhCp(CO)2*", "rev-vdW-DF2": [-4.12, 0.0, 3.7, 3.7, 3.7], "r²SCAN+rVV10": [-4.75, 0.0, 3.7, 3.7, 3.7], "optB88-vdW": [-3.96, 0.0, 3.7, 3.7, 3.7], "RPBE": [-1.67, 0.0, 3.7, 3.7, 3.7]}, {"step": "RhCp(CO)2* → RhCp(CO)* + CO*", "rev-vdW-DF2": [-0.39, 0.14, 11.5, 11.7, 11.9], "r²SCAN+rVV10": [-0.48, 0.13, 11.5, 11.8, 11.9], "optB88-vdW": [-0.39, 0.14, 11.4, 11.7, 11.9], "RPBE": [-0.35, 0.15, 11.4, 11.7, 11.9], "bonds_at_the_saddle": "Rh–C 2.53 Å", "log10_prefactor": 13.0}, {"step": "RhCp(CO)* → Rh(Cp)* + CO*", "rev-vdW-DF2": [0.03, 0.08, 11.9, 12.1, 12.2], "r²SCAN+rVV10": [0.18, 0.18, 11.4, 11.7, 11.9], "optB88-vdW": [-0.09, 0.05, 12.2, 12.3, 12.4], "RPBE": [-0.85, 0.0, 12.7, 12.7, 12.8], "bonds_at_the_saddle": "Rh–O 2.84 Å", "log10_prefactor": 12.8}, {"step": "Rh(Cp)* → Rh* + (Cp)*", "rev-vdW-DF2": [-0.43, 0.63, 5.9, 6.9, 7.6], "r²SCAN+rVV10": [-0.52, 0.53, 6.9, 7.7, 8.3], "optB88-vdW": [-0.39, 0.69, 5.3, 6.4, 7.2], "RPBE": [0.15, 1.29, -1.1, 1.1, 2.7], "bonds_at_the_saddle": "Rh–C 3.10 Å", "log10_prefactor": 12.4}, {"step": "CCHCHC* → CHCHC* + C*", "times": "1/2", "rev-vdW-DF2": [0.09, 1.32, -0.6, 1.8, 3.5], "r²SCAN+rVV10": [-0.02, 1.3, -0.4, 1.9, 3.6], "optB88-vdW": [0.11, 1.35, -0.9, 1.6, 3.3], "RPBE": [0.13, 1.38, -1.2, 1.3, 3.0], "bonds_at_the_saddle": "C–C 1.78 Å", "log10_prefactor": 13.4}, {"step": "CHCHC* → C2H2* + C*", "times": "1/2", "rev-vdW-DF2": [-1.18, 0.28, 10.6, 11.0, 11.3], "r²SCAN+rVV10": [-1.29, 0.26, 10.9, 11.2, 11.5], "optB88-vdW": [-1.09, 0.41, 9.1, 9.8, 10.3], "RPBE": [-1.07, 0.4, 9.3, 10.0, 10.4], "bonds_at_the_saddle": "C–C 1.74 Å", "log10_prefactor": 13.5}, {"step": "C2H2* → CHC* + H*", "times": "1/2", "rev-vdW-DF2": [0.09, 0.79, 6.3, 7.5, 8.4], "r²SCAN+rVV10": [-0.01, 0.75, 6.7, 7.9, 8.7], "optB88-vdW": [0.17, 0.86, 5.4, 6.9, 7.9], "RPBE": [0.16, 0.84, 5.7, 7.1, 8.1], "bonds_at_the_saddle": "C–H 1.54 Å", "log10_prefactor": 14.5}, {"step": "CHC* → C2* + H*", "times": "1/2", "rev-vdW-DF2": [0.84, 1.5, -1.5, 1.1, 2.9], "r²SCAN+rVV10": [0.73, 1.49, -1.4, 1.2, 3.0], "optB88-vdW": [0.82, 1.49, -1.4, 1.1, 3.0], "RPBE": [0.9, 1.55, -2.1, 0.6, 2.5], "bonds_at_the_saddle": "C–H 1.63 Å", "log10_prefactor": 14.3}, {"step": "(Cp)* + H* → CpH*", "rev-vdW-DF2": [0.73, 0.92, 2.6, 4.4, 5.6], "r²SCAN+rVV10": [0.81, 0.98, 2.0, 3.8, 5.1], "optB88-vdW": [0.69, 0.95, 2.3, 4.1, 5.4], "RPBE": [0.64, 0.89, 2.9, 4.6, 5.8], "bonds_at_the_saddle": "C–H 1.33 Å", "log10_prefactor": 12.5}, {"step": "CpH* → CpH(g)", "rev-vdW-DF2": [2.64, 2.64, -10.1, -5.2, -1.8], "r²SCAN+rVV10": [3.05, 3.05, -14.4, -8.8, -4.9], "optB88-vdW": [2.53, 2.53, -8.9, -4.2, -1.0], "RPBE": [1.14, 1.14, 5.9, 8.0, 9.4], "log10_prefactor": 18.0}, {"step": "C2* → 2 C*", "times": "1/2", "rev-vdW-DF2": [-1.88, 0.79, 4.3, 5.7, 6.7], "r²SCAN+rVV10": [-2.01, 0.79, 4.3, 5.7, 6.7], "optB88-vdW": [-1.68, 0.91, 3.0, 4.6, 5.8], "RPBE": [-1.75, 0.85, 3.7, 5.2, 6.3], "bonds_at_the_saddle": "C–C 1.80 Å", "log10_prefactor": 12.7}, {"step": "CO* → CO(g)", "times": "2", "rev-vdW-DF2": [2.12, 2.12, -6.1, -2.3, 0.3], "r²SCAN+rVV10": [2.33, 2.33, -8.4, -4.2, -1.3], "optB88-vdW": [2.06, 2.06, -5.5, -1.8, 0.7], "RPBE": [1.66, 1.66, -1.3, 1.7, 3.7], "log10_prefactor": 16.3}, {"step": "Rh* → Rh(s)", "reaction_energy_eV": {"rev-vdW-DF2": -0.83, "r²SCAN+rVV10": -0.84, "optB88-vdW": -0.76, "RPBE": -0.67}}]}, {"dose": "CH3OH", "sum": "1/2 CH3OH(g) + 2 C* → 1/2 CCHCHC* + 1/2 HCHO(g)", "steps": [{"step": "CH3OH(g) → CH3OH*", "times": "1/2", "rev-vdW-DF2": [-0.67, 0.0, 5.2, 5.1, 5.1], "r²SCAN+rVV10": [-0.83, 0.0, 5.2, 5.1, 5.1], "optB88-vdW": [-0.71, 0.0, 5.2, 5.1, 5.1], "RPBE": [-0.08, 0.0, 2.6, 2.7, 2.8]}, {"step": "CH3OH* → CH3O* + H*", "times": "1/2", "rev-vdW-DF2": [-0.36, 0.46, 9.4, 9.9, 10.3], "r²SCAN+rVV10": [-0.49, 0.46, 9.4, 9.9, 10.3], "optB88-vdW": [-0.35, 0.52, 8.9, 9.5, 9.9], "RPBE": [-0.13, 0.68, 7.1, 8.0, 8.6], "bonds_at_the_saddle": "O–H 1.33 Å", "log10_prefactor": 14.0}, {"step": "CH3O* → HCHO* + H*", "times": "1/2", "rev-vdW-DF2": [-0.36, 0.51, 8.5, 9.2, 9.7], "r²SCAN+rVV10": [-0.49, 0.47, 8.9, 9.5, 10.0], "optB88-vdW": [-0.22, 0.6, 7.6, 8.4, 9.1], "RPBE": [-0.09, 0.67, 6.8, 7.8, 8.5], "bonds_at_the_saddle": "C–H 1.60 Å", "log10_prefactor": 13.7}, {"step": "HCHO* → HCHO(g)", "times": "1/2", "rev-vdW-DF2": [1.52, 1.52, 1.5, 4.2, 6.1], "r²SCAN+rVV10": [1.85, 1.85, -2.1, 1.3, 3.6], "optB88-vdW": [1.44, 1.44, 2.3, 4.9, 6.7], "RPBE": [0.63, 0.63, 10.9, 12.0, 12.7], "log10_prefactor": 17.6}, {"step": "2 C* → C2*", "times": "1/2", "rev-vdW-DF2": [1.88, 2.67, -15.5, -10.6, -7.1], "r²SCAN+rVV10": [2.01, 2.8, -16.9, -11.7, -8.0], "optB88-vdW": [1.68, 2.59, -14.7, -9.9, -6.5], "RPBE": [1.75, 2.6, -14.7, -9.9, -6.5], "bonds_at_the_saddle": "C–C 1.80 Å", "log10_prefactor": 12.9}, {"step": "C2* + H* → CHC*", "times": "1/2", "rev-vdW-DF2": [-0.84, 0.66, 5.7, 6.9, 7.8], "r²SCAN+rVV10": [-0.73, 0.76, 4.6, 6.1, 7.1], "optB88-vdW": [-0.82, 0.67, 5.6, 6.8, 7.7], "RPBE": [-0.9, 0.65, 5.8, 7.0, 7.8], "bonds_at_the_saddle": "C–H 1.63 Å", "log10_prefactor": 12.7}, {"step": "CHC* + H* → C2H2*", "times": "1/2", "rev-vdW-DF2": [-0.09, 0.69, 5.5, 6.8, 7.7], "r²SCAN+rVV10": [0.01, 0.76, 4.8, 6.2, 7.2], "optB88-vdW": [-0.17, 0.69, 5.4, 6.7, 7.7], "RPBE": [-0.16, 0.68, 5.6, 6.9, 7.8], "bonds_at_the_saddle": "C–H 1.54 Å", "log10_prefactor": 12.8}, {"step": "C2H2* + C* → CHCHC*", "times": "1/2", "rev-vdW-DF2": [1.18, 1.46, -2.5, 0.2, 2.1], "r²SCAN+rVV10": [1.29, 1.55, -3.4, -0.6, 1.4], "optB88-vdW": [1.09, 1.51, -3.0, -0.3, 1.7], "RPBE": [1.07, 1.47, -2.6, 0.1, 2.0], "bonds_at_the_saddle": "C–C 1.74 Å", "log10_prefactor": 13.0}, {"step": "CHCHC* + C* → CCHCHC*", "times": "1/2", "rev-vdW-DF2": [-0.09, 1.22, -0.4, 1.9, 3.5], "r²SCAN+rVV10": [0.02, 1.33, -1.5, 1.0, 2.7], "optB88-vdW": [-0.11, 1.23, -0.5, 1.8, 3.4], "RPBE": [-0.13, 1.25, -0.7, 1.7, 3.3], "bonds_at_the_saddle": "C–C 1.78 Å", "log10_prefactor": 12.6}]}]}, "competing_reactions": {"fastest_steps_of_each_reactant_and_ligand": {"RhCp(CO)2*": [{"step": "RhCp(CO)2* → RhCp(CO)* + CO*", "values": "as above"}, {"step": "RhCp(CO)2* → Rh(CO)2* + (Cp)*", "rev-vdW-DF2": [-0.82, 10.1, 10.6, 11.0], "r²SCAN+rVV10": [-0.84, 0.31, 9.7, 10.3, 10.8], "optB88-vdW": [-0.89, 0.16, 11.3, 11.6, 11.9], "RPBE": [-1.09, 0.03, 12.6, 12.7, 12.8], "bonds_at_the_saddle": "Rh–C 2.49 Å", "log10_prefactor": 13.0}, {"step": "RhCp(CO)2* → Rh(cyclo[CCHCHCHCH])(CO)2* + H*", "rev-vdW-DF2": [-0.58, 0.5, 9.0, 9.7, 10.3], "r²SCAN+rVV10": [-0.66, 0.47, 9.2, 9.9, 10.5], "optB88-vdW": [-0.58, 0.53, 8.6, 9.4, 10.0], "RPBE": [-0.64, 0.37, 10.3, 10.8, 11.2], "bonds_at_the_saddle": "C–H 1.54 Å", "log10_prefactor": 14.1}, {"step": "RhCp(CO)2* → RhCp(CO)2(g)", "rev-vdW-DF2": [4.12, 4.12, -25.5, -17.8, -12.4], "r²SCAN+rVV10": [4.75, 4.75, -32.2, -23.3, -17.1], "optB88-vdW": [3.96, 3.96, -23.8, -16.4, -11.2], "RPBE": [1.67, 1.67, 0.6, 3.8, 6.0], "log10_prefactor": 18.4}], "CH3OH*": [{"step": "CH3OH* → CH3OH(g)", "rev-vdW-DF2": [0.67, 0.67, 9.3, 10.3, 11.1], "r²SCAN+rVV10": [0.83, 0.83, 7.6, 9.0, 9.9], "optB88-vdW": [0.71, 0.71, 8.9, 10.0, 10.7], "RPBE": [0.08, 0.08, 13.0, 13.1, 13.1], "log10_prefactor": 16.2}, {"step": "CH3OH* → CH3O* + H*", "values": "as above"}, {"step": "CH3OH* → CH2OH* + H*", "rev-vdW-DF2": [-0.23, 0.48, 8.1, 8.7, 9.1], "r²SCAN+rVV10": [-0.34, 0.43, 8.6, 9.1, 9.5], "optB88-vdW": [-0.16, 0.58, 7.0, 7.8, 8.4], "RPBE": [0.04, 0.72, 5.6, 6.6, 7.4], "bonds_at_the_saddle": "C–H 1.45 Å", "log10_prefactor": 12.9}], "(Cp)*": [{"step": "(Cp)* → CHCHCHCHCH*", "rev-vdW-DF2": [0.54, 1.02, 2.1, 3.9, 5.2], "r²SCAN+rVV10": [0.43, 1.01, 2.1, 3.9, 5.2], "optB88-vdW": [0.61, 1.06, 1.7, 3.6, 4.9], "RPBE": [0.67, 1.07, 1.6, 3.5, 4.8], "bonds_at_the_saddle": "C–C 2.03 Å", "log10_prefactor": 12.8}, {"step": "(Cp)* → cyclo[CCHCHCHCH]* + H*", "rev-vdW-DF2": [0.83, 1.32, 0.3, 2.5, 4.1], "r²SCAN+rVV10": [0.79, 1.3, 0.5, 2.7, 4.2], "optB88-vdW": [0.85, 1.41, -0.7, 1.7, 3.4], "RPBE": [0.87, 1.39, -0.4, 1.9, 3.6], "bonds_at_the_saddle": "C–H 1.68 Å", "log10_prefactor": 14.1}], "CO*": [{"step": "CO* → CO(g)", "values": "as above"}, {"step": "CO* → C* + O*", "rev-vdW-DF2": [0.24, 2.0, -8.6, -5.0, -2.5], "r²SCAN+rVV10": [0.05, 2.01, -8.7, -5.1, -2.5], "optB88-vdW": [0.37, 2.13, -10.0, -6.1, -3.4], "RPBE": [0.64, 2.31, -11.9, -7.7, -4.8], "bonds_at_the_saddle": "C–O 1.87 Å", "log10_prefactor": 12.6}]}, "the_precursor_alone": {"about": "One dose and purge of the precursor on the clean face at 400 °C, in rev-vdW-DF2's simulation.", "gases_given_off_less_taken_up_per_nm2": {"CO(g)": 6.7, "H2(g)": 5.1, "RhCp(CO)2(g)": -3.3, "CpH(g)": 0.16}, "left_on_each_nm2": {"C*": 5.0, "CCHCHC*": 1.4, "CHCCHC*": 1.3}, "one_of_its_routes": "RhCp(CO)2(g) → Rh(s) + CHCCHC* + 2 CO(g) + 3/2 H2(g) + C*", "steps": [{"step": "RhCp(CO)2(g) → RhCp(CO)2*", "values": "as above"}, {"step": "RhCp(CO)2* → RhCp(CO)* + CO*", "values": "as above"}, {"step": "RhCp(CO)* → Rh(Cp)* + CO*", "values": "as above"}, {"step": "Rh(Cp)* → Rh* + (Cp)*", "values": "as above"}, {"step": "(Cp)* → CHCHCHCHCH*", "values": "as above"}, {"step": "CHCHCHCHCH* → CHCHCCHCH* + H*", "rev-vdW-DF2": [-0.42, 0.14, 12.4, 12.6, 12.7], "r²SCAN+rVV10": [-0.47, 0.14, 12.5, 12.6, 12.7], "optB88-vdW": [-0.42, 0.17, 12.1, 12.3, 12.5], "RPBE": [-0.39, 0.18, 12.0, 12.2, 12.4], "bonds_at_the_saddle": "C–H 1.53 Å", "log10_prefactor": 13.8}, {"step": "CHCHCCHCH* → CHCHCCHC* + H*", "rev-vdW-DF2": [0.38, 0.99, 3.9, 5.5, 6.7], "r²SCAN+rVV10": [0.3, 0.96, 4.2, 5.8, 6.9], "optB88-vdW": [0.46, 1.07, 3.0, 4.8, 6.1], "RPBE": [0.43, 1.03, 3.4, 5.2, 6.4], "bonds_at_the_saddle": "C–H 1.59 Å", "log10_prefactor": 14.2}, {"step": "CHCHCCHC* → CHCCHC* + CH*", "rev-vdW-DF2": [-0.61, 0.96, 4.0, 5.7, 6.8], "r²SCAN+rVV10": [-0.67, 1.0, 3.6, 5.3, 6.5], "optB88-vdW": [-0.46, 1.14, 2.1, 4.1, 5.5], "RPBE": [-0.57, 1.03, 3.3, 5.1, 6.3], "bonds_at_the_saddle": "C–C 1.71 Å", "log10_prefactor": 14.1}, {"step": "CO* → CO(g)", "times": "2", "values": "as above"}, {"step": "CH* → C* + H*", "rev-vdW-DF2": [-0.2, 0.64, 7.6, 8.6, 9.3], "r²SCAN+rVV10": [-0.31, 0.61, 8.0, 9.0, 9.6], "optB88-vdW": [-0.14, 0.74, 6.7, 7.8, 8.7], "RPBE": [-0.11, 0.73, 6.7, 7.9, 8.7], "bonds_at_the_saddle": "C–H 1.39 Å", "log10_prefactor": 14.3}, {"step": "2 H* → H2*, with no saddle by assumption", "times": "3/2", "note": "Many starts of H2* fell apart as they relaxed on the learned potential PET-MAD, so the simulation lets it split and rejoin with no saddle, beside any path that has one. DFT didn't test that.", "reaction_energy_eV": {"rev-vdW-DF2": 0.99, "r²SCAN+rVV10": 1.2, "optB88-vdW": 0.89, "RPBE": 0.8}}, {"step": "H2* → H2(g)", "times": "3/2", "rev-vdW-DF2": [0.05, 0.05, 11.3, 11.2, 11.2], "r²SCAN+rVV10": [0.08, 0.08, 11.0, 11.0, 11.0], "optB88-vdW": [0.07, 0.07, 11.1, 11.1, 11.1], "RPBE": [-0.05, 0.0, 12.4, 12.1, 11.9], "log10_prefactor": 11.7}, {"step": "Rh* → Rh(s)", "values": "as above"}]}, "by_thermodynamics": {"about": "Each reactant's most favourable overall reaction by itself or with the film, whatever its rate, among the calculated solids and this network's gases, by rev-vdW-DF2's free energy at 300 °C.", "RhCp(CO)2": {"reaction": "RhCp(CO)2(g) → Rh(s) + 19/4 C(s) + CO2(g) + 5/4 CH4(g)", "electronic energy, and free energy at 200, 300 and 400 °C with each gas at 1 bar, in eV": {"rev-vdW-DF2": [-3.49, -3.92, -4.01, -4.08], "r²SCAN+rVV10": [-3.61, -4.04, -4.12, -4.2], "optB88-vdW": [-3.52, -3.95, -4.04, -4.11], "RPBE": [-2.49, -2.91, -3.0, -3.07]}, "agreement": "The functionals agree on the sign at 300 °C, where they differ by up to 1.12 eV, or 30% of its mean size."}, "CH3OH": {"reaction": "CH3OH(g) → 1/4 CO2(g) + 3/4 CH4(g) + 1/2 H2O(g)", "electronic energy, and free energy at 200, 300 and 400 °C with each gas at 1 bar, in eV": {"rev-vdW-DF2": [-0.68, -0.99, -1.04, -1.09], "r²SCAN+rVV10": [-0.7, -1.01, -1.06, -1.11], "optB88-vdW": [-0.68, -0.99, -1.04, -1.1], "RPBE": [-0.78, -1.09, -1.15, -1.2]}, "agreement": "The functionals agree on the sign at 300 °C, where they differ by up to 0.11 eV, or 10% of its mean size."}}, "decomposition_in_the_gas": {"method": "Single points in Gaussian bases in our DFT code, on PBE0-D3(BJ) structures, for the single steps that a search with the learned potential OrbMol-v2 found likeliest. Saddles have transition-state theory's rates, and bonds that break without one a ceiling, from rejoining at every collision. The rates are for 10 Pa of the vapour in 100 Pa of N2, and are forward ones alone, so less is lost where the products rejoin. Surfaces, chains and routes of several steps aren't counted, and can be far faster. Against 5 measured rates of silanes' and aluminium alkyls' eliminations at high pressure, the rates were off by a mean factor of 18.1 in ωB97M-V, 19.8 in PBE0-D3(BJ) and 86.0 in r²SCAN-D4. As free-energy barriers, in ωB97M-V, 8 differences between them of over 0.2 eV (0.68 on average) were 29% off, and 100% had the right sign. So ωB97M-V missed our pass mark (tenfold, with differences under 50% off and 85% right in sign). No transition metal's rate was checked, nor the slowing at low pressure. These rates aren't in the simulation.", "RhCp(CO)2": {"fastest_at_400_°C": "RhCp(CO)2 → RhCp(CO) + CO", "log10 of a ceiling on the calculated channels' forward rate per second at 200, 300 and 400 °C": {"ωB97M-V": [-5.1, -1.1, 1.8], "PBE0-D3(BJ)": [-8.3, -3.7, -0.5], "r²SCAN-D4": [-9.8, -5.0, -1.6], "ωB97M(2)": [-7.9, -3.4, -0.2], "CCSD(T)": [-7.0, -2.6, 0.5]}}, "CH3OH": {"fastest_at_400_°C": "CH3OH → CH3 + OH", "log10 of a ceiling on the calculated channels' forward rate per second at 200, 300 and 400 °C": {"ωB97M-V": [-27.2, -20.1, -15.0], "PBE0-D3(BJ)": [-26.3, -19.3, -14.4], "r²SCAN-D4": [-24.5, -17.9, -13.2], "ωB97M(2)": [-27.5, -20.3, -15.2], "CCSD(T)": [-26.8, -19.7, -14.8]}}}}, "simulated_growth": {"about": "Simulated every 25 °C. Growth is the metal's atoms a nm² in the last cycle, and counts from 0.15. It's unlimited, as in chemical vapour deposition, if it's over 30 or if a dose of the precursor by itself still deposits over a quarter as much after 200 to 1,900 s of it, on the shared steps, which lack any traps or routes that this cycle's add. That deposit may then still be changing, by tenfold or more. What one reactant deposits otherwise is named at about that share, and etching is a net loss of the metal. Such rates assume an endless supply of gas. Self-limited growth needn't be saturated, since the cycle may clear the residues that stop a reactant by itself. A window is where growth is self-limited, the metal's share of the deposit is within 9 at.% of the film's, the precursor doesn't go on depositing with its residues, and no foreign solid is named. One is named only if it's favoured at the end of every dose (in unlimited growth, of the precursor's), among the elements and the incomplete set of compounds, nearly all binary, that were calculated. The face also has to hold over one atom a nm² of each of its foreign elements, even if only in whole ligands, so a solid may be favoured within a window too. Of several, the one that gains most for each of its atoms is named, though another may be more stable. All four functionals put every checked deposition from a halide, a carbonyl or RuO4 too far uphill, by about half of its enthalpy's mean size, so a lack of growth, or etching, may be false even where they agree.", "doubt": "As the precursor lands, a ligand already lets go of much of its hold on the metal, so its binding includes that, and its first barriers aren't those of the whole molecule. Whether a search finds such a form is partly chance, and can make similar precursors' binding differ by over 2 eV. The precursor's carbon has no sink in the model's main runs, so any that stays shuts the face, and limits the growth by assumption. A lack of deposition by the precursor alone, or a window's upper end, is therefore no sign that it's stable. In the other limit, if its carbon can also become graphite with no barrier, which may be too easy, the precursor alone first goes on depositing at 250 °C in rev-vdW-DF2. Only bare C atoms and chains become graphite, so any other fragments can jam the face, and delay that by over 100 K. Near or below the simulated amounts of C*, DFT's layers rebuild the face or react, so their saturation is unsure, and a real face may go on reacting.", "rev-vdW-DF2": {"outcomes": {"50 to 650 °C": "no growth of Rh, with solid C favoured"}, "°C": [100, 150, 200, 250, 300, 350, 400], "Rh in a cycle": [0, 0, 0, 0, 0, 0, 0], "Rh from the precursor alone, with no sink for its carbon": [0, 0, 0, 0, 0, 0, 0], "Rh from the precursor alone, if its residues can form solids, and its carbon graphite, with no barrier": [0, 0.027, 0.024, 2.4, 43, 60, 72], "still_changing_in_the_last_cycle": "75 °C", "C left in broken ligands by its first dose": [7.2, 17, 17, 17, 17, 16, 16], "at_400_°C_where_the_cycles_give_no_growth": {"left_on_each_nm2": {"C*": 12, "CCHCHC*": 0.68}}}, "r²SCAN+rVV10": {"outcomes": {"50 to 650 °C": "no growth of Rh, with solid C favoured"}, "°C": [100, 150, 200, 250, 300, 350, 400], "Rh in a cycle": [0.026, 0, 0, 0, 0, 0, 0], "Rh from the precursor alone, with no sink for its carbon": [0.026, 0, 0, 0, 0, 0, 0], "Rh from the precursor alone, if its residues can form solids, and its carbon graphite, with no barrier": [0.015, 0.014, 0.025, 0.023, 14, 34, 40], "earlier_cycles_that_did_grow_where_the_last_doesn't,_if_ten_or_more": {"125 °C": 24}, "C left in broken ligands by its first dose": [7.2, 11, 16, 17, 17, 16, 16], "at_400_°C_where_the_cycles_give_no_growth": {"left_on_each_nm2": {"C*": 10, "CCHCHC*": 1.3, "CHCCHC*": 0.086}}}, "optB88-vdW": {"outcomes": {"50 to 650 °C": "no growth of Rh, with solid C favoured"}, "°C": [100, 150, 200, 250, 300, 350, 400], "Rh in a cycle": [0, 0, 0, 0, 0, 0, 0], "Rh from the precursor alone, with no sink for its carbon": [0, 0, 0, 0, 0, 0, 0], "Rh from the precursor alone, if its residues can form solids, and its carbon graphite, with no barrier": [0, 0.03, 0.14, 4.9, 40, 83, 120], "still_changing_in_the_last_cycle": "75 °C", "C left in broken ligands by its first dose": [5.3, 17, 17, 17, 17, 17, 16], "at_400_°C_where_the_cycles_give_no_growth": {"left_on_each_nm2": {"C*": 11, "CCHCHC*": 0.58}, "most_limiting_step": "None was confirmed. Making CH3OH* → CH3O* + H* ten times faster both ways raises the growth a few cycles later from 1.1e-06 to 0.0002, the most of 33 tried that pile up no residue, but that gain fades. Over the last 20 of 200 more cycles the mean growth is 0.00051 with that haste, and 0.00054 without. No other step was followed so long."}}, "RPBE": {"outcomes": {"50 to 650 °C": "no growth of Rh, with solid C favoured"}, "°C": [100, 150, 200, 250, 300, 350, 400], "Rh in a cycle": [0, 0, 0, 0, 0, 0, 0], "Rh from the precursor alone, with no sink for its carbon": [0, 0.0064, 0, 0, 0, 0, 0], "Rh from the precursor alone, if its residues can form solids, and its carbon graphite, with no barrier": [0.011, 0.028, 0.019, 3.8, 49, 130, 900], "C left in broken ligands by its first dose": [5.2, 11, 13, 13, 12, 12, 9.6], "at_400_°C_where_the_cycles_give_no_growth": {"left_on_each_nm2": {"C*": 9.6}, "most_limiting_step": "RhCp(CO)2* → Rh(cyclo[CCHCHCHCH])(CO)2* + H*, in the dose and purge of RhCp(CO)2. Its barrier on the bare face is 0.37 eV. Made ten times faster both ways, it raises the growth a few cycles later from 1.9e-07 to 4e-07, the most of 24 tried that pile up no residue. Over the last 20 of 200 more cycles the mean growth is 4e-07 with that haste, and 1.9e-07 without."}}, "rev-vdW-DF2, if every adsorbate crowds every other": {"50 to 650 °C": "no growth of Rh, with solid C favoured"}}, "one_simulated_cycle": {"about": "Cycle 100 of rev-vdW-DF2's simulation at 400 °C, on each nm². Only the largest amounts are given.", "doses": [{"dose": "RhCp(CO)2", "gases_given_off_less_taken_up": {}, "left_after_its_purge": {"C*": 12, "CCHCHC*": 0.68}}, {"dose": "CH3OH", "gases_given_off_less_taken_up": {"CH3OH(g)": -0.01, "HCHO(g)": 0.0091, "H2(g)": 0.0076}, "left_after_its_purge": {"C*": 12, "CCHCHC*": 0.68}}]}, "simulated_window_up_to_400_°C": {"rev-vdW-DF2": "none", "r²SCAN+rVV10": "none", "optB88-vdW": "none", "RPBE": "none", "agreement": "No functional has one.", "rev-vdW-DF2, if every adsorbate crowds every other": "none"}}